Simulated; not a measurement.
{"formula": "SrCo2Si2", "space_group": "Cmcm", "property": "band gap", "method": {"name": "HSE06, without phonons or spin–orbit coupling", "program": "dft", "known_error": "In our tests HSE06 closed several narrow gaps, of up to 0.3 eV, and an optical one of 0.75 eV. A zero can also be false where the real crystal has a lower symmetry."}, "notes": ["The remaining notes are on the crystal's structure and ground state.", "r²SCAN puts the magnetic metals Cr, Fe and Co too low in energy beside many of their compounds, so one that has been made can seem unstable, most of all where that element is among its competing phases."], "caution": "The crystal's structure or ground state is in some doubt; see the notes after the results.", "values": {"band_gap_eV": 0.0, "sizes_of_the_largest_moments_within_atomic_spheres_μB": {"Co": 1.25}}, "structure": {"cell": {"a": 6.564, "b": 5.33, "c": 10.484}, "sites": [["Sr", "4c", 0, 0.2086, 0.25], ["Co", "8e", 0.2124, 0, 0], ["Si", "8f", 0, 0.3033, 0.5578]], "relaxed_in": "r²SCAN", "starting_structure": "a calculated one from the Alexandria database"}, "ground_state": {"method": "r²SCAN", "program": "dft", "energy_above_hull_meV_per_atom": 75, "band_gap_eV": 0.0, "magnetic_order": "antiferromagnetic"}, "notes_on_the_results": {"notes": ["The valence and conduction bands overlap, by at least 0.06 eV.", "The remaining notes are on the crystal's structure and ground state.", "The crystal lies 75 meV per atom above another structure of this formula, one from the Materials Project in space group I4/mmm.", "DFT often gives a metal weak moments that the real one lacks, so this one's may not be real."]}, "run_times": {"this_property": ["HSE06 single point with band energies (10 atoms, 96 k-points, bands at 6 k-points, spin-polarised): 66 s on 16 vCPUs (AMD EPYC).", "HSE06 single point (10 atoms, 96 k-points, spin-polarised): 2.7 min on 16 vCPUs (Intel Xeon).", "Together these used 61 vCPU-minutes."]}}